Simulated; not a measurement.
{"formula": "Sr3GeSe4", "space_group": "Pmm2", "property": "Pockels effect", "method": {"name": "r²SCAN perturbation theory for χ⁽²⁾, the Raman tensors and the Born charges, and r²SCAN+rVV10 finite displacements for the vibrations at Γ, in a clamped cell at 0 K and at low optical frequency", "program": "The DFT code, with our own scripts for combining those by Veithen, Gonze and Ghosez's formula", "known_error": "In our tests on three crystals whose gaps in r²SCAN are under 1.5 eV, CdSe's r was 0.9 times the measured one, GaAs's 1.4 times, and CuCl's had the wrong sign."}, "notes": ["r is in Voigt's notation, with x, y and z along a, b and c. Symmetry gives the entries that aren't listed, and all change sign in the inverted crystal.", "Each largest value is over all polarisations of the light and directions of the field. The field's sense, which isn't given, is the one that makes r positive, and its parts' signs follow that.", "A field E changes the refractive index n by −n³rE/2.", "A direction in square brackets is a lattice vector's.", "The remaining notes are on the crystal's structure and ground state.", "The gap in r²SCAN+rVV10 is typically 20 to 30% too narrow, by our tests."], "caution": "The crystal's structure or ground state is in some doubt; see the notes after the results.", "structure": {"cell": {"a": 4.287, "b": 12.236, "c": 4.424}, "sites": [["Sr", "1a", 0, 0, 0], ["Sr", "2h", 0.5, 0.2553, 0.4967], ["Ge", "1b", 0, 0.5, 0.0299], ["Se", "1c", 0.5, 0, 0.4996], ["Se", "1d", 0.5, 0.5, 0.3894], ["Se", "2g", 0, 0.2581, 0.9977]], "relaxed_in": "r²SCAN+rVV10", "starting_structure": "a calculated one from the Open Quantum Materials Database"}, "values": {"largest_r_pm_per_V": 80.6, "largest_n3r_pm_per_V": 1445, "largest_n3r_over_the_permittivity_along_the_field_pm_per_V": 42.5, "of_the_largest_r": {"light_polarised": "along [101]", "field": "at θ = 85° from z and φ = 0° from x", "electrons_part_pm_per_V": 11.7, "ions_part_pm_per_V": 68.9, "clamped_permittivity_along_the_field": 46.7, "vibrations_that_give_most": [{"frequency_cm-1": 63, "part_pm_per_V": 29.2, "kinetic_energy": "66% on Ge, 19% on Sr and 15% on Se"}, {"frequency_cm-1": 59, "part_pm_per_V": 23.0, "kinetic_energy": "51% on Se, 33% on Sr and 16% on Ge"}, {"frequency_cm-1": 44, "part_pm_per_V": 16.6, "kinetic_energy": "78% on Se and 15% on Sr"}]}, "of_the_largest_n3r_over_the_permittivity": {"light_polarised": "at θ = 51° from z and φ = 0° from x", "field": "at θ = 26° from z and φ = 0° from x", "refractive_index": 2.635, "r_pm_per_V": 41.2, "electrons_part_pm_per_V": 11.3, "ions_part_pm_per_V": 29.9, "clamped_permittivity_along_the_field": 17.7, "vibrations_that_give_most": [{"frequency_cm-1": 63, "part_pm_per_V": 12.8, "kinetic_energy": "66% on Ge, 19% on Sr and 15% on Se"}, {"frequency_cm-1": 59, "part_pm_per_V": 10.0, "kinetic_energy": "51% on Se, 33% on Sr and 16% on Ge"}]}, "r_pm_per_V": {"r51": 80.3, "r42": 15.1, "r33": 7.58, "r13": 6.51, "r23": 0.57}, "electrons_parts_pm_per_V": {"r51": 11.2, "r42": 0.7, "r33": 4.94, "r13": 8.7, "r23": 0.68}, "ions_parts_pm_per_V": {"r51": 69.2, "r42": 14.4, "r33": 2.64, "r13": -2.19, "r23": -0.1}, "refractive_indices_for_light_polarised": {"along a": 2.78, "along b": 2.501, "along c": 2.455}}, "ground_state": {"method": "r²SCAN+rVV10", "program": "dft", "energy_above_hull_meV_per_atom": 69, "magnetic_order": "none"}, "notes_on_the_results": {"notes": ["The electrons' response keeps r²SCAN's own gap, which is about 1.8 eV on its k-mesh, though a mesh can miss the band edges. The cell is clamped, as above its acoustic resonances, so the part that a piezoelectric strain adds is left out.", "The product n³r is largest for about the same light and field as r.", "The remaining notes are on the crystal's structure and ground state.", "The crystal's relaxation began in space group Pm with 8 atoms in the primitive cell, and ended within 0.03 Å of the higher symmetry of space group Pmm2.", "Another structure of this formula, one from Alexandria in space group Pmn2_1, lies 19 meV per atom below the crystal."]}, "run_times": {"this_property": ["r²SCAN DFPT Raman tensors and χ⁽²⁾ with their ground state (8 atoms, 60 k-points, 1,536-point k-mesh for the density and further k-points of its own for the field's response): 27 min on 16 vCPUs (Intel Xeon).", "r²SCAN+rVV10 finite-difference Γ-point phonons with their ground state (8 atoms, 100 k-points): 4.5 min on 16 vCPUs (Intel Xeon).", "r²SCAN DFPT permittivity and Born charges with their ground state (8 atoms, 100 k-points, 528-point k-mesh for the density and further k-points of its own for the field's response): 3.0 min on 16 vCPUs (Intel Xeon).", "Together these used 9.2 vCPU-hours."]}}